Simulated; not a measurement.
{"material": "amorphous SiO₂/largely crystalline HfO₂ with an oxide layer of Al", "family": "dipole layers between amorphous silica and largely crystalline hafnia", "design": {"dopant": "Al", "codopant": null, "share": 50}, "added_cations_1e14_per_cm2": {"Al": 7.26}, "method": "Learned potentials made this structure. NEP89 quenched the two films, and PET-MAD relaxed them, and then, with every mass set to 25 u, melted the middle of the stack at 5000 K, held it at 3200 K for 4.5 ps, cooled it to 1400 K in 9 ps and then to 100 K, and relaxed it. r²SCAN at 500 eV (PAW, Γ point, dipole correction) then relaxed it for up to 12 steps, towards 0.12 eV/Å. Atoms tagged 0 stayed where the potentials put them, and those tagged 2 moved as one body. The undoped stacks' and crystalline oxides' values were calculated beforehand in the DFT code, with the same PAW files. A threshold shift is the vacuum step of a blank, which is the same stack with a layer of HfO₂, less this stack's.", "check_against_measurements": "This method missed its check: for six elements, differences between mean shifts were 0.32 V off, where 0.25 was allowed and predicting no change gives 0.44. That supports a large change's direction, and not its size. The other quantities are unchecked. Measured with Al alone, in other stacks: +40 mV for each 10¹⁴/cm² (Suarez-Segovia et al., IEEE Electron Device Letters), and +0.12 V for 0.56 nm of its oxide (Zheng et al., IEEE Transactions on Electron Devices, 2022).", "limits": "There is no silicon channel, gate metal or fixed charge, and the layer was put at the interface by hand. The potentials have no explicit long-range electrostatics. PET-MAD's energies favour large dipoles more than r²SCAN's do, so it probably exaggerates differences between layers. The slab's free faces can set its gap. The melt's height is fixed by an assumed volume for each oxide, which the added thickness mostly repeats.", "note": "This is one small glass. Its step scatters from glass to glass by 0.6 to 1.2 V, depending on the layer, so only the mean of many is a prediction. A state's shares are as the DFT code divides it among the atoms, and another division would give other shares.", "zero_of_the_shifts": "The blank only adds HfO₂ to HfO₂, which should shift nothing, yet its vacuum step lies 0.26 ± 0.05 V from that of the stack with no layer, for an unknown cause. So the zero of these shifts is unsure by about that much, and those from the blank were mostly more negative than the measured ones.", "threshold_shift_of_all_cells_V": {"mean": 0.183, "standard_error": 0.08, "cells": 128, "mean_from_the_stack_with_no_layer": 0.448}, "r2SCAN": {"vacuum_step_hafnia_less_silica_eV": -1.132, "slab_gap_eV": 4.403, "highest_filled_state_shares": {"O": 0.96, "Si": 0.0, "Hf": 0.03, "Al": 0.01}, "lowest_empty_state_shares": {"O": 0.4, "Si": 0.0, "Hf": 0.6, "Al": 0.0}, "threshold_shift_V": -0.795, "largest_force_left_eV_per_angstrom": 0.088, "dopants": {"Al": {"effective_coordination_number": 4.0, "oxygen_bond_angstrom": 1.78, "share_of_its_oxygens_on_Si": 0.26, "share_of_its_oxygens_on_Hf": 0.7}}, "Si_O_Si_bridges": 44, "oxygens_on_one_Si": 8, "O_O_bonds": 0}, "structure_from_the_learned_potentials": {"cell_angstrom": [10.5, 10.5, 28.0], "elements": "O O O O Si O O Si Si Si O O Si O O O O Si Si O O O O O Si Si O Si O O O O O Si Si Si O Si Si Si Si O O O O O O Si O O O O O O O O O O Si Si Si O O Si O O Si O O O Si O O O O O Hf O O Hf O O O O Hf O O O O O O O Hf O Hf O Hf O O Hf O O Hf Hf Hf Hf O Hf Hf O O Hf O O Hf O O O O O O Hf Hf O Hf O O O O O Hf Hf Hf O O Hf O Hf O O Hf O O O O Al Al Al O Al O Al O O Al O O Al O O O O O Al", "tags": "10110100000110001001000101100101011111111000110110010101111011101001000121111222212212211111221112221112111221121212212121112112121222221221122211111111111111111111", "positions_angstrom": [[2.343, 6.712, 10.026], [8.428, 9.501, 7.177], [1.248, 2.511, 9.382], [1.058, 6.202, 12.731], [6.46, 1.243, 5.7], [7.266, 6.465, 11.168], [7.334, 5.438, 5.417], [0.918, 10.482, 6.215], [5.293, 10.36, 7.945], [8.407, 6.592, 5.876], [3.147, 2.494, 5.784], [9.148, 5.027, 12.447], [7.602, 8.071, 11.055], [2.041, 4.934, 5.754], [6.105, 4.55, 7.667], [6.341, 0.931, 7.293], [5.19, 10.43, 9.557], [0.314, 2.493, 8.027], [7.405, 8.448, 7.872], [1.769, 9.787, 9.919], [0.814, 1.424, 6.937], [8.409, 8.034, 5.045], [5.873, 8.886, 7.484], [4.638, 5.317, 9.785], [0.693, 5.272, 6.621], [4.979, 9.296, 10.703], [8.932, 2.578, 17.637], [3.574, 0.929, 5.829], [9.287, 2.164, 8.42], [5.304, 2.83, 9.596], [3.861, 0.274, 7.304], [4.613, 7.966, 9.841], [2.281, 0.068, 5.317], [0.478, 9.43, 8.995], [3.911, 6.617, 10.374], [0.183, 5.127, 11.87], [7.144, 2.112, 14.2], [0.885, 6.569, 9.38], [9.025, 1.317, 9.776], [7.564, 5.131, 12.023], [2.136, 10.116, 11.462], [7.872, 6.982, 7.368], [10.147, 10.115, 5.266], [5.003, 0.852, 5.03], [6.301, 8.96, 11.584], [0.042, 7.938, 9.391], [0.218, 3.897, 7.286], [6.374, 2.406, 10.762], [1.792, 1.189, 11.671], [9.927, 5.966, 5.85], [1.153, 6.205, 7.849], [6.711, 5.256, 13.45], [7.592, 0.254, 5.04], [8.677, 3.958, 15.673], [3.555, 4.084, 7.794], [7.466, 1.369, 10.141], [3.952, 6.693, 11.988], [7.088, 3.792, 11.257], [0.884, 2.366, 10.992], [6.264, 4.364, 6.035], [5.543, 1.883, 13.657], [9.767, 10.396, 9.482], [0.043, 5.535, 10.294], [4.898, 4.13, 8.708], [9.8, 2.064, 10.982], [6.743, 2.852, 5.586], [3.355, 4.049, 6.168], [1.029, 3.727, 11.863], [0.94, 9.397, 7.419], [4.732, 4.597, 5.48], [8.635, 9.6, 5.568], [7.63, 8.459, 9.471], [4.589, 9.593, 21.154], [7.906, 5.873, 17.349], [9.76, 8.702, 14.719], [6.429, 2.299, 16.947], [9.615, 4.672, 17.469], [7.358, 0.847, 22.914], [2.06, 9.592, 20.948], [0.818, 2.594, 22.536], [7.357, 7.849, 22.926], [5.958, 9.927, 16.807], [7.357, 4.342, 22.92], [4.914, 4.348, 22.962], [2.172, 9.796, 18.651], [4.914, 7.842, 22.965], [4.593, 2.596, 21.149], [1.996, 7.444, 15.398], [7.085, 7.573, 15.356], [8.55, 4.396, 19.317], [3.674, 5.85, 14.406], [5.954, 4.353, 18.663], [6.062, 2.594, 22.543], [9.836, 9.593, 21.157], [4.785, 0.944, 17.486], [4.882, 0.695, 14.525], [7.058, 9.409, 18.717], [4.916, 0.846, 22.965], [7.309, 6.102, 20.965], [6.061, 9.593, 22.546], [8.978, 1.032, 15.665], [0.427, 6.503, 17.932], [9.699, 0.529, 17.576], [0.812, 6.094, 22.539], [2.253, 2.679, 18.786], [2.607, 7.246, 13.301], [8.495, 9.335, 17.159], [3.474, 7.844, 21.434], [6.057, 6.095, 22.546], [0.975, 4.062, 18.098], [7.185, 9.906, 14.368], [8.722, 7.846, 21.447], [0.55, 9.358, 17.493], [7.307, 9.595, 20.961], [7.254, 2.634, 18.847], [4.591, 6.096, 21.146], [10.17, 4.348, 22.967], [8.302, 7.827, 19.391], [2.111, 7.847, 22.912], [5.818, 7.838, 18.711], [9.838, 6.097, 21.153], [2.177, 6.03, 18.783], [0.266, 7.71, 16.268], [8.558, 0.646, 19.226], [3.477, 4.345, 21.431], [3.317, 10.104, 17.144], [3.237, 4.396, 19.394], [2.064, 2.596, 20.948], [9.706, 6.138, 15.696], [2.111, 4.341, 22.905], [6.94, 6.266, 18.99], [3.479, 0.844, 21.431], [8.725, 4.346, 21.446], [10.171, 0.845, 22.965], [9.84, 2.598, 21.153], [0.816, 9.592, 22.538], [3.65, 5.898, 17.263], [8.728, 0.845, 21.443], [2.111, 0.842, 22.902], [3.779, 2.839, 17.356], [7.683, 5.744, 15.335], [2.061, 6.1, 20.952], [10.168, 7.842, 22.97], [7.313, 2.6, 20.959], [4.702, 3.228, 13.784], [3.712, 6.967, 15.823], [8.292, 0.733, 14.013], [10.009, 9.198, 12.962], [4.364, 8.303, 14.873], [7.886, 2.441, 15.941], [1.355, 9.095, 12.548], [8.123, 8.926, 15.473], [3.712, 9.722, 11.668], [8.934, 8.325, 11.9], [4.768, 4.372, 17.322], [5.73, 4.913, 15.857], [6.041, 0.835, 19.041], [5.076, 4.826, 14.191], [5.732, 1.621, 12.035], [0.933, 1.145, 18.443], [9.522, 0.333, 12.943], [3.378, 0.929, 19.295], [2.815, 7.886, 19.185], [5.515, 9.615, 15.073]]}, "structure_after_r2SCAN": {"cell_angstrom": [10.5, 10.5, 28.0], "elements": "O O O O Si O O Si Si Si O O Si O O O O Si Si O O O O O Si Si O Si O O O O O Si Si Si O Si Si Si Si O O O O O O Si O O O O O O O O O O Si Si Si O O Si O O Si O O O Si O O O O O Hf O O Hf O O O O Hf O O O O O O O Hf O Hf O Hf O O Hf O O Hf Hf Hf Hf O Hf Hf O O Hf O O Hf O O O O O O Hf Hf O Hf O O O O O Hf Hf Hf O O Hf O Hf O O Hf O O O O Al Al Al O Al O Al O O Al O O Al O O O O O Al", "tags": "10110100000110001001000101100101011111111000110110010101111011101001000121111222212212211111221112221112111221121212212121112112121222221221122211111111111111111111", "positions_angstrom": [[2.306, 6.667, 10.062], [8.428, 9.501, 7.177], [1.256, 2.519, 9.374], [0.976, 6.228, 12.653], [6.46, 1.243, 5.7], [7.23, 6.393, 10.988], [7.334, 5.438, 5.417], [0.918, 10.482, 6.215], [5.293, 10.36, 7.945], [8.407, 6.592, 5.876], [3.147, 2.494, 5.784], [9.081, 5.008, 12.37], [7.555, 8.001, 11.003], [2.041, 4.934, 5.754], [6.105, 4.55, 7.667], [6.341, 0.931, 7.293], [5.18, 10.413, 9.556], [0.314, 2.493, 8.027], [7.405, 8.448, 7.872], [1.795, 9.818, 9.869], [0.814, 1.424, 6.937], [8.409, 8.034, 5.045], [5.873, 8.886, 7.484], [4.628, 5.294, 9.795], [0.693, 5.272, 6.621], [4.94, 9.254, 10.67], [8.957, 2.652, 17.379], [3.574, 0.929, 5.829], [9.287, 2.164, 8.42], [5.276, 2.786, 9.531], [3.861, 0.274, 7.304], [4.537, 7.956, 9.776], [2.281, 0.068, 5.317], [0.487, 9.431, 8.988], [3.886, 6.598, 10.353], [0.124, 5.125, 11.817], [7.141, 2.15, 13.996], [0.863, 6.557, 9.375], [9.025, 1.308, 9.768], [7.511, 5.089, 11.894], [2.125, 10.133, 11.418], [7.872, 6.982, 7.368], [10.147, 10.115, 5.266], [5.003, 0.852, 5.03], [6.244, 8.86, 11.549], [0.053, 7.944, 9.406], [0.218, 3.897, 7.286], [6.343, 2.344, 10.687], [1.782, 1.202, 11.655], [9.927, 5.966, 5.85], [1.153, 6.205, 7.849], [6.628, 5.274, 13.278], [7.592, 0.254, 5.04], [8.694, 4.022, 15.403], [3.555, 4.084, 7.794], [7.46, 1.312, 10.109], [3.971, 6.692, 11.956], [7.064, 3.727, 11.164], [0.874, 2.384, 10.976], [6.264, 4.364, 6.035], [5.521, 1.914, 13.553], [9.781, 10.395, 9.483], [-0.012, 5.503, 10.231], [4.898, 4.13, 8.708], [9.786, 2.106, 10.95], [6.743, 2.852, 5.586], [3.355, 4.049, 6.168], [1.002, 3.744, 11.85], [0.94, 9.397, 7.419], [4.732, 4.597, 5.48], [8.635, 9.6, 5.568], [7.629, 8.488, 9.458], [4.61, 9.676, 20.906], [7.889, 5.886, 17.114], [9.75, 8.762, 14.563], [6.471, 2.364, 16.702], [9.64, 4.746, 17.211], [7.378, 0.929, 22.666], [2.08, 9.674, 20.7], [0.838, 2.676, 22.288], [7.378, 7.932, 22.678], [6.0, 9.952, 16.619], [7.378, 4.425, 22.672], [4.935, 4.43, 22.714], [2.208, 9.883, 18.399], [4.935, 7.924, 22.717], [4.614, 2.678, 20.901], [1.982, 7.53, 15.252], [7.092, 7.627, 15.154], [8.586, 4.465, 19.076], [3.585, 5.851, 14.295], [5.964, 4.417, 18.461], [6.083, 2.676, 22.295], [9.857, 9.675, 20.909], [4.817, 1.02, 17.218], [4.884, 0.762, 14.494], [7.07, 9.487, 18.49], [4.936, 0.928, 22.717], [7.329, 6.185, 20.717], [6.082, 9.676, 22.298], [9.002, 1.081, 15.413], [0.39, 6.571, 17.751], [9.73, 0.607, 17.343], [0.833, 6.176, 22.291], [2.274, 2.756, 18.536], [2.546, 7.267, 13.182], [8.536, 9.396, 16.953], [3.495, 7.926, 21.186], [6.078, 6.177, 22.298], [1.014, 4.148, 17.837], [7.166, 9.953, 14.178], [8.742, 7.928, 21.199], [0.577, 9.443, 17.274], [7.328, 9.678, 20.713], [7.278, 2.72, 18.599], [4.612, 6.178, 20.898], [10.19, 4.43, 22.719], [8.318, 7.895, 19.137], [2.132, 7.929, 22.664], [5.833, 7.909, 18.483], [9.858, 6.18, 20.905], [2.162, 6.096, 18.564], [0.242, 7.783, 16.112], [8.591, 0.728, 18.984], [3.498, 4.427, 21.183], [3.355, 10.165, 16.894], [3.261, 4.47, 19.147], [2.085, 2.679, 20.7], [9.704, 6.203, 15.5], [2.132, 4.423, 22.657], [6.955, 6.345, 18.756], [3.5, 0.926, 21.183], [8.746, 4.428, 21.198], [10.191, 0.928, 22.717], [9.861, 2.68, 20.905], [0.837, 9.674, 22.29], [3.661, 5.976, 17.086], [8.748, 0.928, 21.195], [2.131, 0.924, 22.654], [3.802, 2.915, 17.115], [7.676, 5.792, 15.114], [2.082, 6.183, 20.704], [10.189, 7.924, 22.722], [7.334, 2.682, 20.711], [4.671, 3.254, 13.647], [3.698, 7.024, 15.656], [8.278, 0.762, 13.788], [9.968, 9.165, 12.814], [4.374, 8.317, 14.685], [7.931, 2.503, 15.706], [1.31, 9.09, 12.442], [8.111, 8.987, 15.292], [3.689, 9.698, 11.651], [8.879, 8.193, 11.867], [4.756, 4.459, 17.148], [5.709, 4.983, 15.681], [6.06, 0.928, 18.793], [5.012, 4.865, 14.044], [5.659, 1.57, 11.944], [0.961, 1.227, 18.192], [9.445, 0.279, 12.684], [3.407, 1.012, 19.04], [2.804, 7.961, 18.926], [5.515, 9.626, 14.908]]}, "run_times": ["melt and quench of 2 cells with the learned potential PET-MAD, 64 runs (164 atoms): 2,243 to 5,578 s each on 4 vCPUs (AMD EPYC, Intel Xeon).", "r²SCAN relaxation, 128 runs (164 atoms): 92 to 671 s each on 16 vCPUs (AMD EPYC, Intel Xeon).", "HSE06 single point, 4 runs (164 atoms): 344 to 856 s each on 16 vCPUs (AMD EPYC, Intel Xeon)."]}